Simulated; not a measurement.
{"material": "Ti₃Cu₄ on Si(110)", "family": "metallic compounds on silicon and germanium", "design": {"semiconductor": "Si", "face": "(110)", "contact": "Ti3Cu4"}, "name": "Ti₃Cu₄ on Si(110)", "semiconductor": "Si", "semiconductor_face": "(110)", "contact": "Ti3Cu4", "contact_structure": "relaxed from COD 1525233", "contact_space_group": "I4/mmm", "spin": "none, so any magnetic order is left out", "terminating_element": null, "segregated_element": null, "method": "Periodic cells of alternating semiconductor and contact, each with two interfaces and its own orientation of the contact, which takes the strain. The learned potential PET-MAD chose each cell's endings and arrangement. Our DFT code then relaxed all but the semiconductor's middle in r²SCAN (PAW, 480 eV). A barrier joins r²SCAN's Fermi level to the bulk's HSE06 band edges through the electrostatic potential in that middle, with spin–orbit coupling in the valence edge. It and the interface energy are means of the cell's two interfaces. The interface energy is against the bulk semiconductor and the strained contact, whose strain energy is the learned potential's, at the chemical potentials given, which are in the middle of any range that is left free, and against the pure element for any added atoms. That with no reservoir has each cell at the potentials that favour it least, of those that the two crystals allow. A relaxation has settled once its forces are under 0.12 eV/Å and the next step promises under 0.03 eV, or once they are under 0.35 eV/Å and two steps have gained under 0.03 eV.", "check_against_measurements": {"summary": "This method failed its comparison with measurements on such contacts. Against published barriers of 12 compound contacts on Si and Ge, half of them sputtered nitrides and most with one reading, it was 0.30 eV off (root mean square). The difference between two contacts was 0.36 eV off, which is worse than the 0.26 eV of predicting none, and had the right sign in only 7 of 18 pairs that differ by 0.2 eV or more. Three of the nitrides, including the worst miss, had an amorphous layer at the interface, which the calculation lacks, but it fails without them too. SiGe and interface energies are unchecked. So these values are this method's, and aren't known to be a real contact's.", "properties": {}}, "notes": ["every interface is clean and at 0 K; the search lets the outer 3 to 4 Å of each crystal mix, which for a reactive metal can take up most or all of the contact, as that may be only 11 Å thick", "the search is short and can miss the lowest arrangement, and the barriers have no image lowering or band bending", "the k-mesh is shifted to leave out the zone's centre, so states at a band's very edge aren't sampled; a negative barrier means that the Fermi level lies in the band, and its size is rough", "VASP supplied the band edges' small steps from the k-mesh to the true extrema, and the spin–orbit shift"], "caution": "Some of these results are doubtful; see the notes after them.", "electron_barrier_eV": 0.38, "hole_barrier_eV": 0.74, "hse06_band_gap_eV": 1.12, "interface_energy_J_per_m2": -0.04, "interface_energy_with_no_reservoir_J_per_m2": 0.16, "values_are": "means over the cells", "cells_without_a_result": 0, "barrier_standard_error_eV": 0.08, "barrier_standard_error_is": "from the 0.14 eV by which such a contact's cells usually scatter", "chemical_potentials_against_the_elements_eV": {"Si": 0.0, "Ti": -0.16, "Cu": -0.12}, "cells": [{"contact_face": "(001)", "contact_strains_percent": [0.8, -5.0], "area_angstrom2": 83.7, "formula": "Cu54Si101Ti56", "electron_barrier_eV": 0.43, "hole_barrier_eV": 0.69, "interface_energy_J_per_m2": -0.09, "rough_electron_barriers_at_the_semiconductors_upper_and_lower_faces_from_the_field_in_its_middle_eV": [0.62, 0.24], "depth_of_the_deepest_atom_whose_bonding_differs_from_the_bulks_angstrom": 4.0, "k_mesh": [4, 4, 1], "largest_force_eV_per_angstrom": 0.091, "relaxation_settled": true, "thickest_mixed_layer_angstrom": 3.1, "contact_atoms": 110, "contact_atoms_over_3.6_angstrom_from_the_semiconductors": 70, "structure_from_the_learned_potential": {"lattice_angstrom": [[7.693, 5.44, 0.0], [-7.693, 5.44, 0.0], [0.63, -2.243, 41.894]], "species": ["Cu", "Cu", "Cu", "Cu", "Cu", "Cu", "Cu", "Cu", "Cu", "Cu", "Cu", "Cu", "Cu", "Cu", "Cu", "Cu", "Cu", "Cu", "Ti", "Ti", "Ti", "Ti", "Ti", "Ti", "Ti", "Ti", "Ti", "Si", "Si", "Si", "Si", "Si", "Si", "Si", "Ti", "Si", "Ti", "Si", "Si", "Si", "Si", "Si", "Si", "Si", "Si", "Si", "Si", "Si", "Si", "Si", "Si", "Si", "Si", "Si", "Si", "Si", "Si", "Si", "Si", "Si", "Si", "Si", "Si", "Si", "Si", "Si", "Si", "Si", "Si", "Si", "Si", "Si", "Si", "Si", "Si", "Si", "Si", "Si", "Si", "Si", "Si", "Si", "Si", "Si", "Si", "Si", "Si", "Si", "Si", "Si", "Si", "Si", "Si", "Si", "Si", "Si", "Si", "Si", "Si", "Si", "Si", "Si", "Si", "Si", "Si", "Si", "Si", "Si", "Si", "Si", "Si", "Si", "Si", "Si", "Si", "Si", "Si", "Si", "Si", "Si", "Si", "Ti", "Si", "Si", "Si", "Ti", "Ti", "Si", "Si", "Ti", "Ti", "Ti", "Si", "Ti", "Ti", "Ti", "Si", "Si", "Si", "Ti", "Ti", "Ti", "Ti", "Ti", "Ti", "Ti", "Ti", "Ti", "Cu", "Cu", "Cu", "Cu", "Cu", "Cu", "Cu", "Cu", "Cu", "Cu", "Cu", "Cu", "Cu", "Cu", "Cu", "Cu", "Cu", "Cu", "Ti", "Ti", "Ti", "Ti", "Ti", "Ti", "Ti", "Ti", "Ti", "Cu", "Cu", "Cu", "Cu", "Cu", "Cu", "Cu", "Cu", "Cu", "Cu", "Cu", "Cu", "Cu", "Cu", "Cu", "Cu", "Cu", "Cu", "Ti", "Ti", "Ti", "Ti", "Ti", "Ti", "Ti", "Ti", "Ti", "Ti", "Ti", "Ti", "Ti", "Ti", "Ti", "Ti", "Ti", "Ti"], "cartesian_positions_angstrom": [[6.038, 5.037, -16.341], [-3.311, 7.987, -16.324], [-2.398, 3.781, -16.257], [1.85, 4.534, -16.339], [-0.783, 6.312, -16.28], [0.088, 2.12, -16.307], [3.588, 6.831, -16.248], [-5.086, 5.656, -16.224], [0.95, 8.779, -16.183], [-0.176, 4.28, -15.072], [2.202, 2.422, -15.089], [3.928, 4.636, -15.086], [-1.242, 8.425, -15.064], [-1.927, 1.628, -15.015], [-2.937, 5.863, -14.967], [1.435, 6.646, -14.99], [-7.326, 5.48, -14.987], [-4.558, 3.494, -14.929], [-2.166, 3.783, -13.599], [-0.74, 6.417, -13.582], [-3.453, 7.989, -13.574], [3.654, 6.656, -13.494], [-5.207, 5.697, -13.519], [1.856, 4.492, -13.373], [5.955, 4.93, -13.476], [0.226, 2.244, -13.427], [0.8, 8.8, -13.37], [-4.319, 3.55, -12.432], [1.431, 6.758, -12.058], [-1.88, 1.713, -11.993], [-7.392, 5.502, -12.058], [-0.346, 4.544, -11.842], [-1.562, 8.162, -11.826], [2.349, 2.278, -11.798], [-2.975, 5.837, -11.843], [3.965, 4.457, -11.769], [-5.81, 4.051, -10.576], [1.913, 6.708, -9.656], [5.736, 6.782, -9.648], [-0.064, 5.386, -9.61], [-1.835, 6.932, -9.655], [3.869, 5.374, -9.597], [0.067, 0.176, -9.565], [2.022, 1.497, -9.56], [-3.839, 5.491, -9.47], [1.923, 8.142, -7.743], [-1.922, 2.701, -7.724], [0.032, 9.541, -7.735], [-1.918, 8.201, -7.695], [-0.027, 4.068, -7.684], [-3.828, 4.055, -7.649], [3.856, 4.093, -7.656], [1.934, 2.778, -7.628], [1.918, 6.795, -5.78], [-1.917, 6.81, -5.783], [-1.912, 1.36, -5.781], [1.927, 1.359, -5.76], [-3.846, 5.447, -5.751], [0.015, -0.001, -5.776], [-0.01, 5.44, -5.773], [3.856, 5.458, -5.756], [-3.846, 4.08, -3.846], [0.0, 9.519, -3.846], [0.0, 4.08, -3.846], [3.846, 4.08, -3.846], [-1.923, 8.159, -3.846], [1.923, 2.72, -3.846], [1.923, 8.159, -3.846], [-1.923, 2.72, -3.846], [-1.923, 6.8, -1.923], [1.923, 1.36, -1.923], [1.923, 6.8, -1.923], [-1.923, 1.36, -1.923], [-7.693, 5.44, -1.923], [3.846, 5.44, -1.923], [-3.846, 5.44, -1.923], [0.0, 5.44, -1.923], [0.0, 9.519, 0.0], [3.846, 4.08, 0.0], [-3.846, 4.08, 0.0], [0.0, 4.08, 0.0], [1.923, 2.72, 0.0], [-1.923, 2.72, 0.0], [-1.923, 8.159, 0.0], [1.923, 8.159, 0.0], [1.923, 1.36, 1.923], [-1.923, 1.36, 1.923], [-1.923, 6.8, 1.923], [1.923, 6.8, 1.923], [3.846, 5.44, 1.923], [0.0, 5.44, 1.923], [-7.693, 5.44, 1.923], [-3.846, 5.44, 1.923], [3.846, 4.08, 3.846], [0.0, 4.08, 3.846], [0.0, 9.519, 3.846], [-3.846, 4.08, 3.846], [-1.923, 2.72, 3.846], [1.923, 8.159, 3.846], [1.923, 2.72, 3.846], [-1.923, 8.159, 3.846], [-1.9, 1.362, 5.817], [1.916, 6.796, 5.762], [1.922, 1.364, 5.837], [-1.963, 6.777, 5.712], [-0.02, 5.486, 5.682], [-3.87, 5.386, 5.782], [3.864, 5.461, 5.78], [0.003, -0.028, 5.854], [-1.902, 8.215, 7.549], [1.838, 8.084, 7.72], [-0.049, 4.074, 7.503], [-3.887, 3.92, 7.66], [-1.878, 2.654, 7.821], [3.88, 4.213, 7.774], [0.026, 9.61, 7.908], [1.93, 2.86, 7.723], [-4.445, 5.868, 8.839], [-2.143, 6.672, 9.329], [-0.08, 5.471, 9.324], [1.817, 6.845, 9.756], [-2.052, 9.219, 9.862], [3.892, 5.646, 9.817], [-1.529, 1.599, 9.957], [-4.406, 4.203, 10.489], [-6.816, 5.3, 10.24], [-3.973, 6.8, 11.097], [1.662, 2.446, 10.032], [-0.061, 4.048, 11.172], [1.847, 8.217, 11.977], [-0.704, 6.544, 11.672], [2.632, 4.346, 11.86], [-0.369, 9.163, 11.783], [-2.532, 3.47, 12.12], [5.668, 5.529, 11.953], [0.339, 1.809, 12.148], [4.912, 2.992, 12.414], [-5.007, 5.241, 12.653], [3.709, 6.754, 12.91], [2.595, 2.221, 13.831], [-2.672, 5.986, 13.762], [-0.112, 4.103, 13.746], [-7.178, 5.121, 13.903], [1.484, 6.383, 14.06], [4.183, 4.628, 14.227], [-0.869, 8.246, 14.113], [-4.393, 3.414, 14.28], [-1.764, 1.668, 14.164], [0.472, 1.921, 15.359], [-4.9, 5.618, 15.425], [1.976, 4.28, 15.457], [-2.175, 3.873, 15.416], [4.645, 2.476, 15.527], [-0.656, 6.078, 15.513], [6.254, 4.945, 15.628], [3.677, 6.72, 15.616], [1.202, 8.515, 15.598], [-4.329, 3.496, 16.833], [-2.793, 5.823, 16.752], [-0.948, 8.242, 16.815], [-1.794, 1.696, 16.76], [-0.099, 3.97, 16.71], [1.521, 6.381, 16.78], [0.729, -0.212, 16.726], [2.508, 2.256, 16.758], [4.101, 4.582, 16.853], [3.726, 6.76, 18.218], [-2.223, 3.749, 18.21], [-0.586, 6.108, 18.202], [6.286, 4.944, 18.228], [0.332, 1.899, 18.161], [1.984, 4.321, 18.225], [1.179, 8.559, 18.22], [-4.854, 5.57, 18.214], [4.598, 2.501, 18.251], [-4.369, 3.456, 19.625], [-2.717, 5.824, 19.659], [-0.94, 8.248, 19.635], [-1.806, 1.618, 19.621], [-0.115, 3.997, 19.644], [1.57, 6.45, 19.626], [0.713, -0.203, 19.636], [2.449, 2.235, 19.654], [4.131, 4.632, 19.633], [3.725, 6.763, 20.889], [-2.252, 3.707, 20.922], [-0.555, 6.12, 20.907], [6.268, 4.925, 20.912], [0.314, 1.908, 20.917], [2.007, 4.357, 20.922], [1.194, 8.575, 20.91], [-4.85, 5.544, 20.927], [4.599, 2.524, 20.926], [-4.396, 3.41, 22.409], [-2.69, 5.812, 22.388], [-0.962, 8.248, 22.374], [-1.84, 1.6, 22.393], [-0.12, 4.029, 22.397], [1.597, 6.461, 22.397], [0.726, -0.2, 22.389], [2.444, 2.238, 22.391], [4.141, 4.647, 22.397], [3.728, 6.742, 24.2], [-2.266, 3.681, 24.154], [-0.541, 6.141, 24.112], [6.29, 4.923, 24.109], [0.306, 1.935, 24.11], [2.011, 4.377, 24.166], [1.143, 8.579, 24.151], [-4.828, 5.545, 24.119], [4.588, 2.494, 24.089]]}, "structure_relaxed_in_r2scan": {"lattice_angstrom": [[7.693, 5.44, 0.0], [-7.693, 5.44, 0.0], [0.641, -2.233, 41.918]], "species": ["Cu", "Cu", "Cu", "Cu", "Cu", "Cu", "Cu", "Cu", "Cu", "Cu", "Cu", "Cu", "Cu", "Cu", "Cu", "Cu", "Cu", "Cu", "Ti", "Ti", "Ti", "Ti", "Ti", "Ti", "Ti", "Ti", "Ti", "Si", "Si", "Si", "Si", "Si", "Si", "Si", "Ti", "Si", "Ti", "Si", "Si", "Si", "Si", "Si", "Si", "Si", "Si", "Si", "Si", "Si", "Si", "Si", "Si", "Si", "Si", "Si", "Si", "Si", "Si", "Si", "Si", "Si", "Si", "Si", "Si", "Si", "Si", "Si", "Si", "Si", "Si", "Si", "Si", "Si", "Si", "Si", "Si", "Si", "Si", "Si", "Si", "Si", "Si", "Si", "Si", "Si", "Si", "Si", "Si", "Si", "Si", "Si", "Si", "Si", "Si", "Si", "Si", "Si", "Si", "Si", "Si", "Si", "Si", "Si", "Si", "Si", "Si", "Si", "Si", "Si", "Si", "Si", "Si", "Si", "Si", "Si", "Si", "Si", "Si", "Si", "Si", "Si", "Si", "Ti", "Si", "Si", "Si", "Ti", "Ti", "Si", "Si", "Ti", "Ti", "Ti", "Si", "Ti", "Ti", "Ti", "Si", "Si", "Si", "Ti", "Ti", "Ti", "Ti", "Ti", "Ti", "Ti", "Ti", "Ti", "Cu", "Cu", "Cu", "Cu", "Cu", "Cu", "Cu", "Cu", "Cu", "Cu", "Cu", "Cu", "Cu", "Cu", "Cu", "Cu", "Cu", "Cu", "Ti", "Ti", "Ti", "Ti", "Ti", "Ti", "Ti", "Ti", "Ti", "Cu", "Cu", "Cu", "Cu", "Cu", "Cu", "Cu", "Cu", "Cu", "Cu", "Cu", "Cu", "Cu", "Cu", "Cu", "Cu", "Cu", "Cu", "Ti", "Ti", "Ti", "Ti", "Ti", "Ti", "Ti", "Ti", "Ti", "Ti", "Ti", "Ti", "Ti", "Ti", "Ti", "Ti", "Ti", "Ti"], "cartesian_positions_angstrom": [[6.059, 5.027, -16.313], [-3.336, 7.984, -16.316], [-2.463, 3.805, -16.272], [1.837, 4.49, -16.288], [-0.776, 6.279, -16.265], [0.095, 2.07, -16.312], [3.561, 6.833, -16.266], [-5.034, 5.633, -16.219], [0.928, 8.715, -16.194], [-0.228, 4.203, -15.052], [2.18, 2.371, -15.046], [3.943, 4.622, -15.073], [-1.275, 8.391, -15.032], [-1.93, 1.656, -15.044], [-2.896, 5.889, -14.933], [1.424, 6.608, -14.973], [-7.259, 5.442, -15.0], [-4.621, 3.457, -14.902], [-2.277, 3.781, -13.623], [-0.696, 6.344, -13.534], [-3.452, 7.982, -13.573], [3.649, 6.644, -13.562], [-5.158, 5.618, -13.482], [1.788, 4.472, -13.372], [6.015, 4.989, -13.499], [0.169, 2.148, -13.465], [0.74, 8.788, -13.375], [-4.386, 3.417, -12.326], [1.611, 6.885, -12.016], [-1.965, 1.789, -11.977], [-7.334, 5.455, -11.988], [-0.394, 4.378, -11.858], [-1.563, 8.153, -11.858], [2.279, 2.231, -11.842], [-2.991, 5.803, -11.865], [3.969, 4.535, -11.85], [-5.714, 4.181, -10.429], [1.906, 6.637, -9.662], [5.713, 6.822, -9.648], [-0.08, 5.319, -9.649], [-1.782, 6.962, -9.707], [3.884, 5.342, -9.615], [0.058, 0.218, -9.55], [2.032, 1.559, -9.572], [-3.803, 5.579, -9.434], [1.915, 8.129, -7.778], [-1.935, 2.718, -7.71], [0.02, 9.542, -7.747], [-1.911, 8.178, -7.708], [-0.039, 4.083, -7.67], [-3.836, 4.084, -7.662], [3.865, 4.08, -7.659], [1.92, 2.791, -7.615], [1.924, 6.806, -5.79], [-1.919, 6.808, -5.781], [-1.915, 1.36, -5.782], [1.919, 1.361, -5.758], [-3.854, 5.445, -5.749], [0.013, -0.006, -5.783], [-0.008, 5.449, -5.766], [3.859, 5.456, -5.763], [-3.846, 4.08, -3.846], [0.0, 9.519, -3.846], [0.0, 4.08, -3.846], [3.846, 4.08, -3.846], [-1.923, 8.159, -3.846], [1.923, 2.72, -3.846], [1.923, 8.159, -3.846], [-1.923, 2.72, -3.846], [-1.923, 6.8, -1.923], [1.923, 1.36, -1.923], [1.923, 6.8, -1.923], [-1.923, 1.36, -1.923], [-7.693, 5.44, -1.923], [3.846, 5.44, -1.923], [-3.846, 5.44, -1.923], [0.0, 5.44, -1.923], [0.0, 9.519, 0.0], [3.846, 4.08, 0.0], [-3.846, 4.08, 0.0], [0.0, 4.08, 0.0], [1.923, 2.72, 0.0], [-1.923, 2.72, 0.0], [-1.923, 8.159, 0.0], [1.923, 8.159, 0.0], [1.923, 1.36, 1.923], [-1.923, 1.36, 1.923], [-1.923, 6.8, 1.923], [1.923, 6.8, 1.923], [3.846, 5.44, 1.923], [0.0, 5.44, 1.923], [-7.693, 5.44, 1.923], [-3.846, 5.44, 1.923], [3.846, 4.08, 3.846], [0.0, 4.08, 3.846], [0.0, 9.519, 3.846], [-3.846, 4.08, 3.846], [-1.923, 2.72, 3.846], [1.923, 8.159, 3.846], [1.923, 2.72, 3.846], [-1.923, 8.159, 3.846], [-1.899, 1.356, 5.806], [1.918, 6.784, 5.752], [1.911, 1.378, 5.843], [-1.979, 6.797, 5.717], [-0.037, 5.508, 5.67], [-3.878, 5.396, 5.764], [3.869, 5.453, 5.784], [0.005, -0.03, 5.849], [-1.891, 8.236, 7.556], [1.837, 8.088, 7.687], [-0.061, 4.1, 7.487], [-3.859, 3.902, 7.599], [-1.859, 2.638, 7.81], [3.86, 4.237, 7.803], [0.062, 9.638, 7.916], [1.903, 2.886, 7.729], [-4.397, 5.784, 8.852], [-2.165, 6.68, 9.328], [-0.104, 5.48, 9.328], [1.8, 6.881, 9.726], [-2.031, 9.226, 9.862], [3.886, 5.673, 9.869], [-1.509, 1.633, 9.967], [-4.355, 4.22, 10.575], [-6.814, 5.291, 10.276], [-4.013, 6.853, 11.095], [1.632, 2.514, 10.034], [-0.017, 4.074, 11.23], [1.858, 8.207, 11.964], [-0.681, 6.577, 11.612], [2.65, 4.324, 11.923], [-0.381, 9.156, 11.796], [-2.508, 3.408, 12.155], [5.652, 5.544, 11.937], [0.34, 1.8, 12.147], [4.938, 2.988, 12.414], [-5.01, 5.263, 12.657], [3.709, 6.724, 12.954], [2.595, 2.212, 13.84], [-2.641, 5.959, 13.735], [-0.119, 4.084, 13.772], [-7.176, 5.112, 13.895], [1.466, 6.389, 14.039], [4.23, 4.606, 14.234], [-0.87, 8.212, 14.108], [-4.41, 3.4, 14.255], [-1.745, 1.618, 14.152], [0.458, 1.911, 15.377], [-4.872, 5.604, 15.443], [1.981, 4.281, 15.462], [-2.199, 3.83, 15.426], [4.645, 2.452, 15.546], [-0.654, 6.061, 15.535], [6.305, 4.892, 15.644], [3.679, 6.712, 15.605], [1.175, 8.536, 15.6], [-4.34, 3.473, 16.826], [-2.777, 5.805, 16.749], [-0.951, 8.212, 16.831], [-1.808, 1.646, 16.771], [-0.104, 3.952, 16.697], [1.533, 6.399, 16.769], [0.757, -0.199, 16.735], [2.499, 2.24, 16.751], [4.129, 4.581, 16.851], [3.722, 6.746, 18.224], [-2.22, 3.734, 18.208], [-0.577, 6.087, 18.227], [6.304, 4.927, 18.254], [0.336, 1.894, 18.183], [1.986, 4.315, 18.218], [1.176, 8.553, 18.241], [-4.839, 5.559, 18.223], [4.598, 2.482, 18.252], [-4.37, 3.439, 19.64], [-2.702, 5.816, 19.67], [-0.956, 8.233, 19.656], [-1.821, 1.606, 19.637], [-0.11, 3.99, 19.666], [1.575, 6.436, 19.645], [0.734, -0.213, 19.663], [2.446, 2.226, 19.662], [4.144, 4.618, 19.642], [3.724, 6.744, 20.908], [-2.25, 3.707, 20.926], [-0.549, 6.116, 20.923], [6.282, 4.919, 20.928], [0.306, 1.894, 20.921], [2.019, 4.34, 20.924], [1.183, 8.557, 20.923], [-4.828, 5.539, 20.932], [4.589, 2.511, 20.937], [-4.389, 3.408, 22.423], [-2.683, 5.814, 22.414], [-0.961, 8.245, 22.405], [-1.838, 1.601, 22.414], [-0.114, 4.018, 22.418], [1.598, 6.447, 22.42], [0.738, -0.208, 22.415], [2.441, 2.225, 22.416], [4.147, 4.635, 22.419], [3.718, 6.738, 24.188], [-2.254, 3.689, 24.152], [-0.543, 6.13, 24.133], [6.298, 4.924, 24.118], [0.308, 1.92, 24.135], [2.018, 4.352, 24.165], [1.163, 8.561, 24.154], [-4.82, 5.535, 24.133], [4.589, 2.495, 24.113]]}}, {"contact_face": "(001)", "contact_strains_percent": [6.9, 0.8], "area_angstrom2": 62.8, "formula": "Cu24Si76Ti30", "electron_barrier_eV": 0.35, "hole_barrier_eV": 0.77, "interface_energy_J_per_m2": -0.07, "rough_electron_barriers_at_the_semiconductors_upper_and_lower_faces_from_the_field_in_its_middle_eV": [0.42, 0.28], "depth_of_the_deepest_atom_whose_bonding_differs_from_the_bulks_angstrom": 4.0, "k_mesh": [4, 4, 1], "largest_force_eV_per_angstrom": 0.114, "relaxation_settled": true, "thickest_mixed_layer_angstrom": 3.4, "contact_atoms": 54, "contact_atoms_over_3.6_angstrom_from_the_semiconductors": 27, "structure_from_the_learned_potential": {"lattice_angstrom": [[3.846, 5.44, 0.0], [-7.693, 5.44, 0.0], [-0.269, -0.117, 35.709]], "species": ["Cu", "Cu", "Cu", "Cu", "Cu", "Cu", "Ti", "Ti", "Ti", "Ti", "Ti", "Ti", "Si", "Ti", "Ti", "Ti", "Ti", "Ti", "Si", "Si", "Si", "Si", "Si", "Si", "Si", "Si", "Si", "Ti", "Si", "Si", "Si", "Si", "Si", "Si", "Si", "Si", "Si", "Si", "Si", "Si", "Si", "Si", "Si", "Si", "Si", "Si", "Si", "Si", "Si", "Si", "Si", "Si", "Si", "Si", "Si", "Si", "Si", "Si", "Si", "Si", "Si", "Si", "Si", "Si", "Si", "Si", "Si", "Si", "Si", "Si", "Si", "Si", "Si", "Si", "Si", "Si", "Si", "Si", "Si", "Si", "Si", "Si", "Si", "Si", "Si", "Si", "Ti", "Si", "Si", "Si", "Si", "Ti", "Si", "Si", "Ti", "Ti", "Ti", "Ti", "Si", "Si", "Ti", "Ti", "Ti", "Ti", "Ti", "Ti", "Cu", "Cu", "Cu", "Cu", "Cu", "Cu", "Cu", "Cu", "Cu", "Cu", "Cu", "Cu", "Ti", "Ti", "Ti", "Ti", "Ti", "Ti", "Cu", "Cu", "Cu", "Cu", "Cu", "Cu"], "cartesian_positions_angstrom": [[-1.038, 0.735, -15.546], [0.897, 3.527, -15.527], [-6.118, 4.33, -15.435], [-3.6, 2.678, -15.426], [-4.224, 7.195, -15.434], [-1.636, 5.206, -15.369], [-4.532, 9.481, -14.128], [0.615, 5.834, -14.164], [-6.532, 6.647, -14.239], [-1.37, 2.888, -14.078], [-1.967, 7.549, -14.038], [-3.885, 4.889, -14.024], [0.899, 3.571, -12.981], [-6.172, 4.524, -12.425], [-4.514, 7.224, -12.423], [-1.39, 5.22, -12.305], [-3.576, 2.553, -12.24], [2.274, 5.575, -11.735], [-1.14, 2.771, -11.45], [-2.17, 7.671, -11.492], [-6.984, 6.862, -11.709], [-3.823, 4.888, -11.419], [-4.075, 8.974, -10.755], [0.32, 4.864, -10.158], [1.236, 7.1, -9.792], [-5.619, 7.065, -9.715], [-1.368, 6.716, -9.553], [-2.049, 4.199, -9.634], [-7.575, 5.492, -9.629], [-3.806, 5.764, -9.215], [-3.806, 9.513, -7.724], [-1.967, 2.634, -7.669], [-0.037, 4.092, -7.812], [-1.877, 8.13, -7.701], [-5.795, 8.248, -7.703], [-3.862, 4.083, -7.552], [-1.908, 6.807, -5.765], [-5.771, 6.83, -5.792], [-1.92, 1.295, -5.752], [-3.84, 5.491, -5.706], [0.038, -0.014, -5.782], [-0.028, 5.411, -5.819], [-3.846, 4.08, -3.846], [-3.846, 9.519, -3.846], [0.0, 4.08, -3.846], [-1.923, 8.159, -3.846], [1.923, 2.72, -3.846], [-1.923, 2.72, -3.846], [-1.923, 6.8, -1.923], [-5.77, 6.8, -1.923], [-1.923, 1.36, -1.923], [-3.846, 5.44, -1.923], [0.0, 0.0, -1.923], [0.0, 5.44, -1.923], [-3.846, 4.08, 0.0], [-3.846, 9.519, 0.0], [0.0, 4.08, 0.0], [-1.923, 8.159, 0.0], [1.923, 2.72, 0.0], [-1.923, 2.72, 0.0], [-1.923, 6.8, 1.923], [-5.77, 6.8, 1.923], [-1.923, 1.36, 1.923], [-3.846, 5.44, 1.923], [0.0, 0.0, 1.923], [0.0, 5.44, 1.923], [-3.846, 4.08, 3.846], [-3.846, 9.519, 3.846], [0.0, 4.08, 3.846], [-1.923, 8.159, 3.846], [1.923, 2.72, 3.846], [-1.923, 2.72, 3.846], [-1.921, 6.782, 5.804], [-5.769, 6.813, 5.779], [-1.938, 1.347, 5.756], [-3.864, 5.431, 5.825], [0.013, 0.022, 5.694], [-0.011, 5.419, 5.799], [-3.784, 9.404, 7.482], [-5.814, 8.212, 7.681], [-1.939, 2.687, 7.682], [-3.828, 4.089, 7.798], [-0.062, 4.121, 7.78], [-1.896, 8.016, 7.825], [-7.666, 5.782, 8.861], [1.789, 6.641, 9.512], [-5.829, 4.234, 9.726], [-5.853, 7.152, 9.744], [-0.031, 5.186, 9.911], [-3.406, 4.768, 10.067], [-2.252, 7.255, 10.598], [0.116, 0.596, 11.273], [-4.051, 8.773, 11.184], [-1.42, 2.735, 11.138], [0.937, 3.507, 11.833], [-4.611, 6.317, 11.799], [-0.104, 8.132, 11.884], [-1.746, 5.15, 11.933], [-6.075, 4.322, 12.526], [1.935, 6.056, 12.627], [-2.356, 7.375, 13.583], [-4.657, 9.331, 13.654], [-6.738, 6.529, 13.79], [-1.517, 2.92, 13.691], [-3.985, 4.722, 13.91], [0.038, 5.577, 13.971], [0.797, 3.329, 15.084], [-4.524, 7.051, 15.088], [-0.021, 7.925, 15.123], [-2.477, 9.611, 15.133], [2.419, 6.105, 15.123], [-1.983, 5.142, 15.238], [-1.565, 2.928, 16.33], [-6.744, 6.454, 16.349], [-4.206, 4.791, 16.442], [0.252, 5.646, 16.454], [-4.746, 9.322, 16.319], [-2.227, 7.372, 16.332], [-0.001, 7.947, 17.696], [2.549, 6.093, 17.65], [-2.551, 9.659, 17.71], [-1.951, 5.145, 17.771], [0.662, 3.366, 17.647], [-4.491, 7.039, 17.667], [-1.589, 2.877, 19.004], [-6.714, 6.513, 18.94], [-4.201, 4.82, 19.059], [0.28, 5.69, 19.0], [-4.798, 9.277, 18.978], [-2.221, 7.376, 19.04]]}, "structure_relaxed_in_r2scan": {"lattice_angstrom": [[3.846, 5.44, 0.0], [-7.693, 5.44, 0.0], [-0.282, -0.12, 35.746]], "species": ["Cu", "Cu", "Cu", "Cu", "Cu", "Cu", "Ti", "Ti", "Ti", "Ti", "Ti", "Ti", "Si", "Ti", "Ti", "Ti", "Ti", "Ti", "Si", "Si", "Si", "Si", "Si", "Si", "Si", "Si", "Si", "Ti", "Si", "Si", "Si", "Si", "Si", "Si", "Si", "Si", "Si", "Si", "Si", "Si", "Si", "Si", "Si", "Si", "Si", "Si", "Si", "Si", "Si", "Si", "Si", "Si", "Si", "Si", "Si", "Si", "Si", "Si", "Si", "Si", "Si", "Si", "Si", "Si", "Si", "Si", "Si", "Si", "Si", "Si", "Si", "Si", "Si", "Si", "Si", "Si", "Si", "Si", "Si", "Si", "Si", "Si", "Si", "Si", "Si", "Si", "Ti", "Si", "Si", "Si", "Si", "Ti", "Si", "Si", "Ti", "Ti", "Ti", "Ti", "Si", "Si", "Ti", "Ti", "Ti", "Ti", "Ti", "Ti", "Cu", "Cu", "Cu", "Cu", "Cu", "Cu", "Cu", "Cu", "Cu", "Cu", "Cu", "Cu", "Ti", "Ti", "Ti", "Ti", "Ti", "Ti", "Cu", "Cu", "Cu", "Cu", "Cu", "Cu"], "cartesian_positions_angstrom": [[-1.047, 0.739, -15.573], [0.916, 3.525, -15.52], [-6.09, 4.32, -15.442], [-3.578, 2.673, -15.444], [-4.205, 7.179, -15.424], [-1.629, 5.204, -15.37], [-4.479, 9.517, -14.068], [0.639, 5.853, -14.126], [-6.552, 6.63, -14.244], [-1.343, 2.847, -14.015], [-1.957, 7.555, -14.028], [-3.854, 4.875, -14.041], [0.927, 3.551, -13.009], [-6.129, 4.525, -12.436], [-4.522, 7.225, -12.436], [-1.388, 5.22, -12.367], [-3.585, 2.593, -12.268], [2.229, 5.583, -11.698], [-1.165, 2.79, -11.4], [-2.178, 7.671, -11.485], [-7.033, 6.874, -11.774], [-3.76, 4.954, -11.456], [-4.077, 9.002, -10.786], [0.285, 4.807, -10.2], [1.218, 7.076, -9.797], [-5.628, 7.061, -9.786], [-1.364, 6.744, -9.52], [-2.084, 4.209, -9.604], [-7.623, 5.519, -9.62], [-3.851, 5.727, -9.195], [-3.823, 9.545, -7.72], [-1.971, 2.601, -7.645], [-0.049, 4.074, -7.809], [-1.891, 8.157, -7.687], [-5.794, 8.235, -7.742], [-3.85, 4.069, -7.507], [-1.91, 6.817, -5.766], [-5.77, 6.84, -5.806], [-1.921, 1.275, -5.734], [-3.84, 5.495, -5.696], [0.04, -0.019, -5.774], [-0.035, 5.403, -5.822], [-3.846, 4.08, -3.846], [-3.846, 9.519, -3.846], [0.0, 4.08, -3.846], [-1.923, 8.159, -3.846], [1.923, 2.72, -3.846], [-1.923, 2.72, -3.846], [-1.923, 6.8, -1.923], [-5.77, 6.8, -1.923], [-1.923, 1.36, -1.923], [-3.846, 5.44, -1.923], [0.0, 0.0, -1.923], [0.0, 5.44, -1.923], [-3.846, 4.08, 0.0], [-3.846, 9.519, 0.0], [0.0, 4.08, 0.0], [-1.923, 8.159, 0.0], [1.923, 2.72, 0.0], [-1.923, 2.72, 0.0], [-1.923, 6.8, 1.923], [-5.77, 6.8, 1.923], [-1.923, 1.36, 1.923], [-3.846, 5.44, 1.923], [0.0, 0.0, 1.923], [0.0, 5.44, 1.923], [-3.846, 4.08, 3.846], [-3.846, 9.519, 3.846], [0.0, 4.08, 3.846], [-1.923, 8.159, 3.846], [1.923, 2.72, 3.846], [-1.923, 2.72, 3.846], [-1.912, 6.784, 5.792], [-5.762, 6.824, 5.783], [-1.934, 1.344, 5.746], [-3.854, 5.444, 5.814], [0.02, 0.026, 5.692], [-0.007, 5.415, 5.798], [-3.773, 9.408, 7.463], [-5.79, 8.208, 7.696], [-1.936, 2.687, 7.662], [-3.819, 4.092, 7.772], [-0.045, 4.118, 7.776], [-1.87, 8.017, 7.812], [-7.698, 5.77, 8.872], [1.76, 6.672, 9.506], [-5.872, 4.225, 9.709], [-5.856, 7.128, 9.745], [-0.02, 5.186, 9.914], [-3.419, 4.771, 10.045], [-2.244, 7.301, 10.641], [0.083, 0.57, 11.278], [-4.089, 8.786, 11.15], [-1.442, 2.73, 11.173], [0.916, 3.489, 11.852], [-4.613, 6.31, 11.788], [-0.104, 8.148, 11.886], [-1.752, 5.172, 11.893], [-6.105, 4.339, 12.523], [1.907, 6.032, 12.636], [-2.359, 7.376, 13.548], [-4.641, 9.294, 13.627], [-6.737, 6.548, 13.775], [-1.521, 2.911, 13.703], [-3.977, 4.729, 13.877], [-0.022, 5.578, 13.956], [0.799, 3.364, 15.084], [-4.52, 7.043, 15.089], [-0.003, 7.921, 15.099], [-2.504, 9.633, 15.124], [2.415, 6.068, 15.114], [-2.009, 5.127, 15.262], [-1.537, 2.913, 16.336], [-6.763, 6.459, 16.349], [-4.232, 4.784, 16.43], [0.251, 5.641, 16.455], [-4.738, 9.303, 16.32], [-2.22, 7.382, 16.313], [0.001, 7.945, 17.697], [2.538, 6.082, 17.651], [-2.55, 9.651, 17.715], [-1.959, 5.144, 17.783], [0.676, 3.366, 17.68], [-4.492, 7.037, 17.689], [-1.586, 2.886, 19.042], [-6.714, 6.5, 18.963], [-4.199, 4.821, 19.072], [0.259, 5.682, 19.031], [-4.787, 9.271, 19.029], [-2.223, 7.369, 19.063]]}}, {"contact_face": "(001)", "contact_strains_percent": [0.8, -5.0], "area_angstrom2": 83.7, "formula": "Cu54Si115Ti48", "electron_barrier_eV": 0.36, "hole_barrier_eV": 0.76, "interface_energy_J_per_m2": 0.03, "rough_electron_barriers_at_the_semiconductors_upper_and_lower_faces_from_the_field_in_its_middle_eV": [0.26, 0.46], "k_mesh": [4, 2, 1], "largest_force_eV_per_angstrom": 0.097, "relaxation_settled": true, "thickest_mixed_layer_angstrom": 4.4, "contact_atoms": 102, "contact_atoms_over_3.6_angstrom_from_the_semiconductors": 56, "structure_from_the_learned_potential": {"lattice_angstrom": [[3.846, 5.44, 0.0], [-11.539, 5.44, 0.0], [5.085, -2.08, 42.744]], "species": ["Cu", "Cu", "Cu", "Cu", "Cu", "Cu", "Cu", "Cu", "Cu", "Cu", "Cu", "Cu", "Cu", "Si", "Cu", "Cu", "Cu", "Cu", "Cu", "Ti", "Ti", "Ti", "Ti", "Ti", "Ti", "Ti", "Ti", "Si", "Si", "Si", "Si", "Si", "Si", "Ti", "Si", "Si", "Si", "Ti", "Si", "Si", "Si", "Si", "Si", "Si", "Si", "Si", "Si", "Si", "Si", "Si", "Si", "Si", "Si", "Si", "Si", "Si", "Si", "Si", "Si", "Si", "Si", "Si", "Si", "Si", "Si", "Si", "Si", "Si", "Si", "Si", "Si", "Si", "Si", "Si", "Si", "Si", "Si", "Si", "Si", "Si", "Si", "Si", "Si", "Si", "Si", "Si", "Si", "Si", "Si", "Si", "Si", "Si", "Si", "Si", "Si", "Si", "Si", "Si", "Si", "Si", "Si", "Si", "Si", "Si", "Si", "Si", "Si", "Si", "Si", "Si", "Si", "Si", "Si", "Si", "Si", "Si", "Si", "Si", "Si", "Si", "Si", "Si", "Si", "Si", "Si", "Si", "Si", "Si", "Si", "Si", "Si", "Si", "Si", "Ti", "Si", "Ti", "Ti", "Si", "Si", "Si", "Si", "Si", "Si", "Si", "Si", "Ti", "Ti", "Ti", "Ti", "Ti", "Ti", "Ti", "Cu", "Ti", "Cu", "Cu", "Cu", "Cu", "Cu", "Cu", "Cu", "Cu", "Si", "Cu", "Cu", "Cu", "Cu", "Cu", "Cu", "Cu", "Cu", "Cu", "Ti", "Ti", "Ti", "Ti", "Ti", "Ti", "Ti", "Ti", "Ti", "Ti", "Ti", "Ti", "Ti", "Ti", "Ti", "Ti", "Ti", "Ti", "Cu", "Cu", "Cu", "Cu", "Cu", "Cu", "Cu", "Cu", "Cu", "Cu", "Cu", "Cu", "Cu", "Cu", "Cu", "Cu", "Cu", "Cu", "Ti", "Ti", "Ti", "Ti", "Ti", "Ti", "Ti", "Ti", "Ti"], "cartesian_positions_angstrom": [[-6.182, 9.598, -16.852], [-0.933, 2.428, -16.778], [-9.362, 6.961, -16.855], [2.784, 4.396, -16.858], [-6.294, 6.012, -16.744], [-0.38, 5.211, -16.733], [-3.659, 2.469, -16.606], [-6.955, 3.423, -16.576], [-3.678, 5.857, -16.556], [-7.466, 7.9, -15.718], [0.963, 3.347, -15.673], [-4.958, 7.741, -15.438], [-11.128, 6.063, -15.491], [-5.01, 4.02, -15.45], [-2.217, 4.117, -15.389], [-1.777, 6.944, -15.346], [1.655, 6.32, -15.472], [-8.456, 5.048, -15.366], [2.712, 4.37, -14.405], [-6.493, 6.043, -14.134], [-0.118, 5.165, -14.109], [-9.161, 7.3, -13.987], [-3.716, 5.566, -13.835], [-3.171, 8.563, -13.718], [-0.586, 2.622, -13.764], [-3.619, 2.629, -13.58], [-6.516, 8.893, -13.564], [-11.174, 5.809, -13.082], [-8.559, 5.063, -12.936], [-1.718, 6.562, -12.898], [1.828, 6.178, -12.905], [-5.051, 7.159, -12.353], [-6.388, 4.894, -11.862], [2.839, 4.147, -11.736], [1.304, 2.17, -11.681], [-0.008, 4.199, -11.689], [-3.562, 4.355, -11.563], [-7.623, 7.036, -11.482], [-1.891, 2.734, -11.43], [-5.418, 2.869, -11.388], [-6.188, 9.14, -10.976], [-8.173, 4.964, -9.969], [-5.785, 6.951, -9.709], [-0.018, 5.415, -9.646], [-7.648, 10.767, -9.604], [-3.832, 5.58, -9.59], [-1.899, 1.263, -9.624], [-9.652, 6.783, -9.573], [-1.871, 6.872, -9.56], [-7.701, 4.096, -7.776], [-3.812, 4.131, -7.705], [-1.927, 2.688, -7.712], [-0.012, 4.056, -7.718], [-9.609, 8.165, -7.671], [-5.754, 8.152, -7.666], [-5.742, 2.79, -7.667], [-7.681, 9.496, -7.643], [-5.758, 6.782, -5.762], [-1.912, 6.823, -5.769], [-9.619, 6.789, -5.764], [-1.931, 1.36, -5.77], [-7.691, 5.438, -5.809], [-3.822, 5.45, -5.759], [-11.546, 5.442, -5.753], [-0.005, 5.435, -5.786], [-7.693, 4.08, -3.846], [-3.846, 4.08, -3.846], [-7.693, 9.519, -3.846], [0.0, 4.08, -3.846], [-5.77, 8.159, -3.846], [-5.77, 2.72, -3.846], [-9.616, 8.159, -3.846], [-1.923, 2.72, -3.846], [-5.77, 6.8, -1.923], [-1.923, 6.8, -1.923], [-9.616, 6.8, -1.923], [-1.923, 1.36, -1.923], [-7.693, 5.44, -1.923], [-3.846, 5.44, -1.923], [-11.539, 5.44, -1.923], [0.0, 5.44, -1.923], [-7.693, 4.08, 0.0], [-3.846, 4.08, 0.0], [-7.693, 9.519, 0.0], [0.0, 4.08, 0.0], [-5.77, 8.159, 0.0], [-5.77, 2.72, 0.0], [-9.616, 8.159, 0.0], [-1.923, 2.72, 0.0], [-5.77, 6.8, 1.923], [-1.923, 6.8, 1.923], [-9.616, 6.8, 1.923], [-1.923, 1.36, 1.923], [-7.693, 5.44, 1.923], [-3.846, 5.44, 1.923], [-11.539, 5.44, 1.923], [0.0, 5.44, 1.923], [-7.693, 4.08, 3.846], [-3.846, 4.08, 3.846], [-7.693, 9.519, 3.846], [0.0, 4.08, 3.846], [-5.77, 8.159, 3.846], [-5.77, 2.72, 3.846], [-9.616, 8.159, 3.846], [-1.923, 2.72, 3.846], [-5.763, 6.785, 5.74], [-1.914, 6.805, 5.777], [-9.622, 6.771, 5.737], [-1.948, 1.366, 5.795], [-7.682, 5.433, 5.757], [-3.837, 5.438, 5.803], [-11.563, 5.443, 5.771], [-0.013, 5.429, 5.779], [-5.759, 8.179, 7.614], [1.907, 2.71, 7.622], [-7.676, 4.045, 7.652], [-7.699, 9.494, 7.671], [-5.749, 2.711, 7.712], [-0.006, 4.057, 7.704], [-1.963, 2.75, 7.738], [-3.876, 4.136, 7.799], [-9.68, 6.734, 9.473], [-7.695, 5.478, 9.491], [-5.809, 6.901, 9.56], [-1.858, 6.798, 9.647], [-1.974, 1.409, 9.66], [-7.677, 10.696, 9.69], [-0.006, 5.316, 9.691], [-3.848, 5.522, 9.779], [-9.11, 8.146, 11.249], [-6.732, 8.314, 11.276], [-5.599, 2.738, 11.516], [-7.306, 4.454, 11.543], [2.066, 5.257, 11.539], [-0.249, 3.894, 11.626], [-9.829, 5.268, 11.771], [-4.343, 7.569, 11.831], [-2.329, 2.363, 11.9], [-3.897, 4.622, 11.997], [-0.017, 1.542, 12.592], [-6.032, 6.066, 12.617], [-2.414, 6.471, 13.231], [-8.464, 7.1, 13.284], [0.012, 5.693, 13.228], [-7.966, 10.114, 13.425], [1.324, 3.516, 13.731], [-4.372, 2.695, 13.79], [-1.843, 4.024, 13.744], [-6.239, 8.315, 13.942], [-7.509, 5.0, 14.215], [-1.815, 1.252, 14.324], [-4.449, 5.36, 14.42], [-3.7, 7.861, 14.606], [-10.242, 6.029, 14.716], [-2.31, 6.01, 15.68], [0.289, 5.27, 15.63], [-8.398, 7.429, 15.727], [3.12, 4.804, 15.781], [-0.205, 2.623, 15.76], [-5.823, 3.662, 15.842], [-3.076, 3.33, 15.886], [-5.801, 6.851, 15.97], [-5.117, 9.396, 15.999], [-7.395, 5.419, 17.035], [-1.882, 1.293, 17.013], [-4.308, 5.116, 17.109], [-3.723, 7.744, 17.104], [1.611, 3.542, 17.087], [-0.764, 7.238, 17.056], [-6.991, 8.733, 17.167], [-1.284, 4.287, 17.198], [-10.328, 6.067, 17.194], [0.4, 5.488, 18.598], [-0.085, 2.409, 18.616], [3.279, 4.927, 18.634], [-2.525, 6.08, 18.604], [-3.049, 3.098, 18.617], [-5.638, 6.751, 18.624], [-5.985, 3.718, 18.576], [-8.612, 7.331, 18.591], [-8.994, 4.254, 18.679], [-0.913, 7.373, 20.363], [-1.273, 4.225, 20.353], [-1.789, 1.274, 20.403], [-3.813, 7.862, 20.342], [-4.318, 4.933, 20.347], [-6.93, 8.548, 20.389], [-7.351, 5.556, 20.359], [1.595, 3.711, 20.379], [-10.28, 6.04, 20.369], [0.242, 5.64, 21.894], [0.078, 2.272, 21.877], [3.32, 4.933, 21.886], [-2.448, 5.923, 21.82], [-3.04, 3.134, 21.839], [-5.62, 6.772, 21.821], [-6.138, 3.874, 21.837], [-8.743, 7.463, 21.889], [-8.889, 4.102, 21.86], [-1.02, 7.512, 23.089], [-1.165, 4.041, 23.126], [-1.804, 1.276, 23.145], [-3.708, 7.733, 23.07], [-4.32, 4.929, 23.072], [-6.942, 8.6, 23.155], [-7.456, 5.712, 23.098], [1.524, 3.854, 23.152], [-10.19, 5.87, 23.152], [-6.106, 3.852, 24.513], [-2.484, 5.952, 24.441], [-3.059, 3.062, 24.535], [-8.91, 4.201, 24.566], [-5.576, 6.758, 24.454], [3.293, 4.907, 24.696], [-8.692, 7.436, 24.586], [0.289, 5.568, 24.621], [0.041, 2.28, 24.545]]}, "structure_relaxed_in_r2scan": {"lattice_angstrom": [[3.846, 5.44, 0.0], [-11.539, 5.44, 0.0], [5.018, -2.128, 42.804]], "species": ["Cu", "Cu", "Cu", "Cu", "Cu", "Cu", "Cu", "Cu", "Cu", "Cu", "Cu", "Cu", "Cu", "Si", "Cu", "Cu", "Cu", "Cu", "Cu", "Ti", "Ti", "Ti", "Ti", "Ti", "Ti", "Ti", "Ti", "Si", "Si", "Si", "Si", "Si", "Si", "Ti", "Si", "Si", "Si", "Ti", "Si", "Si", "Si", "Si", "Si", "Si", "Si", "Si", "Si", "Si", "Si", "Si", "Si", "Si", "Si", "Si", "Si", "Si", "Si", "Si", "Si", "Si", "Si", "Si", "Si", "Si", "Si", "Si", "Si", "Si", "Si", "Si", "Si", "Si", "Si", "Si", "Si", "Si", "Si", "Si", "Si", "Si", "Si", "Si", "Si", "Si", "Si", "Si", "Si", "Si", "Si", "Si", "Si", "Si", "Si", "Si", "Si", "Si", "Si", "Si", "Si", "Si", "Si", "Si", "Si", "Si", "Si", "Si", "Si", "Si", "Si", "Si", "Si", "Si", "Si", "Si", "Si", "Si", "Si", "Si", "Si", "Si", "Si", "Si", "Si", "Si", "Si", "Si", "Si", "Si", "Si", "Si", "Si", "Si", "Si", "Ti", "Si", "Ti", "Ti", "Si", "Si", "Si", "Si", "Si", "Si", "Si", "Si", "Ti", "Ti", "Ti", "Ti", "Ti", "Ti", "Ti", "Cu", "Ti", "Cu", "Cu", "Cu", "Cu", "Cu", "Cu", "Cu", "Cu", "Si", "Cu", "Cu", "Cu", "Cu", "Cu", "Cu", "Cu", "Cu", "Cu", "Ti", "Ti", "Ti", "Ti", "Ti", "Ti", "Ti", "Ti", "Ti", "Ti", "Ti", "Ti", "Ti", "Ti", "Ti", "Ti", "Ti", "Ti", "Cu", "Cu", "Cu", "Cu", "Cu", "Cu", "Cu", "Cu", "Cu", "Cu", "Cu", "Cu", "Cu", "Cu", "Cu", "Cu", "Cu", "Cu", "Ti", "Ti", "Ti", "Ti", "Ti", "Ti", "Ti", "Ti", "Ti"], "cartesian_positions_angstrom": [[-6.152, 9.687, -16.969], [-0.884, 2.518, -16.789], [-9.218, 6.892, -16.887], [2.809, 4.53, -16.902], [-6.334, 6.141, -16.877], [-0.268, 5.204, -16.793], [-3.598, 2.528, -16.672], [-6.874, 3.417, -16.632], [-3.644, 5.944, -16.579], [-7.451, 8.087, -15.766], [1.096, 3.286, -15.71], [-4.96, 7.825, -15.567], [-11.054, 6.132, -15.528], [-4.952, 4.065, -15.492], [-2.168, 4.176, -15.416], [-1.661, 6.935, -15.418], [1.714, 6.414, -15.483], [-8.422, 5.005, -15.442], [2.778, 4.424, -14.454], [-6.437, 6.074, -14.345], [-0.035, 5.134, -14.206], [-9.039, 7.309, -13.972], [-3.702, 5.612, -13.832], [-3.17, 8.492, -13.813], [-0.488, 2.594, -13.782], [-3.519, 2.647, -13.632], [-6.468, 8.825, -13.506], [-11.087, 5.776, -13.116], [-8.469, 5.04, -13.043], [-1.635, 6.552, -12.987], [1.876, 6.156, -12.912], [-5.097, 7.041, -12.288], [-6.274, 4.888, -12.082], [2.924, 4.107, -11.772], [1.35, 2.158, -11.678], [0.071, 4.241, -11.758], [-3.547, 4.367, -11.582], [-7.616, 6.907, -11.461], [-1.859, 2.719, -11.453], [-5.409, 2.848, -11.458], [-6.154, 8.967, -10.902], [-8.179, 4.949, -9.929], [-5.852, 6.811, -9.626], [-0.034, 5.421, -9.669], [-7.708, 10.75, -9.609], [-3.827, 5.553, -9.572], [-1.92, 1.295, -9.596], [-9.701, 6.745, -9.553], [-1.888, 6.892, -9.573], [-7.752, 4.063, -7.745], [-3.82, 4.131, -7.682], [-1.946, 2.702, -7.69], [-0.028, 4.067, -7.728], [-9.638, 8.159, -7.676], [-5.791, 8.1, -7.648], [-5.761, 2.797, -7.665], [-7.703, 9.48, -7.646], [-5.782, 6.772, -5.735], [-1.921, 6.825, -5.774], [-9.636, 6.79, -5.766], [-1.934, 1.356, -5.767], [-7.712, 5.43, -5.8], [-3.838, 5.455, -5.751], [-11.557, 5.429, -5.758], [-0.014, 5.436, -5.79], [-7.693, 4.08, -3.846], [-3.846, 4.08, -3.846], [-7.693, 9.519, -3.846], [0.0, 4.08, -3.846], [-5.77, 8.159, -3.846], [-5.77, 2.72, -3.846], [-9.616, 8.159, -3.846], [-1.923, 2.72, -3.846], [-5.77, 6.8, -1.923], [-1.923, 6.8, -1.923], [-9.616, 6.8, -1.923], [-1.923, 1.36, -1.923], [-7.693, 5.44, -1.923], [-3.846, 5.44, -1.923], [-11.539, 5.44, -1.923], [0.0, 5.44, -1.923], [-7.693, 4.08, 0.0], [-3.846, 4.08, 0.0], [-7.693, 9.519, 0.0], [0.0, 4.08, 0.0], [-5.77, 8.159, 0.0], [-5.77, 2.72, 0.0], [-9.616, 8.159, 0.0], [-1.923, 2.72, 0.0], [-5.77, 6.8, 1.923], [-1.923, 6.8, 1.923], [-9.616, 6.8, 1.923], [-1.923, 1.36, 1.923], [-7.693, 5.44, 1.923], [-3.846, 5.44, 1.923], [-11.539, 5.44, 1.923], [0.0, 5.44, 1.923], [-7.693, 4.08, 3.846], [-3.846, 4.08, 3.846], [-7.693, 9.519, 3.846], [0.0, 4.08, 3.846], [-5.77, 8.159, 3.846], [-5.77, 2.72, 3.846], [-9.616, 8.159, 3.846], [-1.923, 2.72, 3.846], [-5.795, 6.761, 5.731], [-1.942, 6.794, 5.763], [-9.625, 6.793, 5.758], [-1.937, 1.349, 5.788], [-7.719, 5.401, 5.804], [-3.865, 5.429, 5.78], [-11.547, 5.431, 5.796], [-0.023, 5.434, 5.778], [-5.807, 8.074, 7.64], [1.916, 2.756, 7.643], [-7.76, 4.017, 7.742], [-7.664, 9.514, 7.733], [-5.822, 2.68, 7.698], [-0.019, 4.087, 7.718], [-1.948, 2.728, 7.717], [-3.903, 4.045, 7.71], [-9.672, 6.799, 9.488], [-7.82, 5.342, 9.703], [-5.926, 6.751, 9.591], [-1.935, 6.769, 9.622], [-2.023, 1.453, 9.679], [-7.611, 10.649, 9.811], [-0.048, 5.365, 9.695], [-3.866, 5.322, 9.686], [-8.976, 8.308, 11.192], [-6.533, 8.594, 11.06], [-5.738, 2.714, 11.517], [-7.655, 4.139, 11.902], [2.086, 5.36, 11.556], [-0.199, 3.921, 11.612], [-9.816, 5.653, 11.837], [-4.188, 7.019, 11.519], [-2.361, 2.458, 11.927], [-4.019, 4.434, 11.984], [-0.099, 1.666, 12.736], [-6.096, 6.049, 12.539], [-2.313, 6.344, 13.168], [-8.178, 7.405, 13.318], [0.012, 5.722, 13.158], [-7.886, 10.043, 13.428], [1.351, 3.58, 13.683], [-4.418, 2.667, 13.831], [-1.661, 3.94, 13.883], [-5.715, 8.575, 13.47], [-7.424, 5.229, 14.327], [-1.9, 1.229, 14.357], [-4.388, 5.398, 14.331], [-3.444, 7.927, 14.436], [-10.094, 6.011, 14.671], [-2.298, 5.967, 15.667], [0.269, 5.27, 15.6], [-8.456, 7.578, 15.7], [3.172, 4.91, 15.792], [-0.086, 2.451, 15.741], [-5.826, 3.757, 15.828], [-3.132, 3.323, 15.861], [-5.818, 6.99, 15.778], [-5.07, 9.334, 15.914], [-7.41, 5.538, 17.0], [-1.911, 1.322, 17.019], [-4.311, 5.13, 17.058], [-3.685, 7.694, 16.967], [1.597, 3.648, 17.05], [-0.837, 7.288, 17.022], [-6.966, 8.749, 17.151], [-1.273, 4.198, 17.094], [-10.313, 6.064, 17.165], [0.354, 5.503, 18.576], [-0.086, 2.435, 18.594], [3.284, 4.929, 18.614], [-2.534, 6.074, 18.58], [-3.063, 3.099, 18.605], [-5.615, 6.772, 18.565], [-6.025, 3.729, 18.544], [-8.614, 7.37, 18.584], [-8.986, 4.27, 18.621], [-0.936, 7.37, 20.327], [-1.297, 4.245, 20.337], [-1.792, 1.26, 20.353], [-3.849, 7.893, 20.326], [-4.333, 4.928, 20.3], [-6.902, 8.544, 20.363], [-7.343, 5.57, 20.318], [1.599, 3.719, 20.344], [-10.291, 6.074, 20.331], [0.228, 5.651, 21.869], [0.031, 2.329, 21.85], [3.363, 4.875, 21.865], [-2.522, 5.985, 21.786], [-3.037, 3.067, 21.8], [-5.586, 6.717, 21.825], [-6.154, 3.884, 21.815], [-8.727, 7.467, 21.873], [-8.931, 4.19, 21.844], [-1.075, 7.531, 23.059], [-1.222, 4.091, 23.099], [-1.761, 1.211, 23.101], [-3.758, 7.804, 23.072], [-4.285, 4.847, 23.05], [-6.888, 8.539, 23.163], [-7.46, 5.75, 23.103], [1.505, 3.861, 23.114], [-10.22, 5.93, 23.147], [-6.116, 3.899, 24.5], [-2.522, 5.978, 24.421], [-3.06, 2.981, 24.486], [-8.912, 4.248, 24.569], [-5.54, 6.715, 24.49], [3.298, 4.884, 24.664], [-8.722, 7.472, 24.603], [0.267, 5.585, 24.581], [0.009, 2.32, 24.553]]}}], "notes_on_the_results": {"notes": ["in all of its cells the two crystals have mixed, so the interface isn't abrupt: the barrier there is that of the mixed layer found, and not of the contact's own crystal and face, and the interface energy includes the heat of that reaction, as far as this thin cell and short search let it go", "the search could add or remove atoms at the chemical potentials given, as if from a reservoir, and the interface energy includes what that gained; had the two crystals been their only source, with pure elements left over, the same cells would give 0.16 J/m², or less if those elements reacted in turn"]}, "run_times": ["structure search with the learned potential PET-MAD, 4 runs (130 to 217 atoms): 733 to 1,488 s each on 16 vCPUs (AMD EPYC).", "r²SCAN relaxation in our DFT code, 3 runs (130 to 217 atoms): 107 to 548 s each on 16 vCPUs (AMD EPYC, Intel Xeon).", "r²SCAN single point in our DFT code (211 atoms): 800 s on 60 vCPUs (AMD EPYC).", "r²SCAN single point in our DFT code, 2 runs (130 to 217 atoms): 133 to 315 s each on 16 vCPUs (AMD EPYC)."]}